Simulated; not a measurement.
{"formula": "BiMnO4", "space_group": "Cmcm", "property": "orbital make-up of the electronic states", "method": {"name": "r²SCAN+U (U = 1.7 eV on Mn), with Löwdin's projections of the states", "program": "our DFT code", "known_error": "In our tests on eleven compounds of Cr to Ni, VASP's U, which acts on other orbitals than our DFT code's, gave the d states 1 to 9 points more of the valence edge, in one made the lowest empty state another band's, and moved the d states' centre up by up to 0.4 eV and the anion's p down by up to 0.6 in the five where those were compared, while another choice of orbitals often changes a share by 10 to 60% of itself."}, "notes": ["Our DFT code projects the states on free atoms' orbitals, made orthogonal by Löwdin's method, and our own script averages over energy, so counts and shares are approximate.", "A shell's centre is the mean energy of the middle 80% of its filled states, over all its element's atoms, and its marks are the means around their 10% and 90% points. Its count includes its share of the bonds, so a formally empty shell has one too.", "What a shell has below the lowest energy that is counted, as in the 2s bands of N, O and F, is left out, so its count can be short.", "Energies are from the valence-band top, and states are counted down to −12 eV, or −17 for Bi 6s. A shell may have gaps between its marks, so its centre is a mean and needn't be a level. Weight in a distant band can pull a mark far out, and the centre too.", "The U lowers the filled states of the shell that it acts on and raises the empty ones, so these figures depend on its size.", "The shares of the highest filled and the lowest empty state are means over any states that are degenerate with them. Those within 0.3 eV can differ, since a flatter band nearby can outweigh that state.", "The rest of the states lies in shells that aren't named, such as most elements' outer s, or in no orbital, as between the atoms. Most metals' empty p shells aren't projected on, so their neighbours' counts and shares take in part of that weight.", "These states are calculated without spin–orbit coupling, which would split Bi 6p.", "The remaining notes are on the crystal's structure and ground state.", "In our tests on oxides, the gap in r²SCAN with a U missed measured ones by 0.5 eV on average, and was about as often too wide as too narrow.", "With spin–orbit coupling a gap in r²SCAN+U is usually too narrow, so it needn't be nearer the real one than the gap without.", "r²SCAN+U can choose the wrong magnetic order, or give one to a crystal that really has none."], "caution": "The crystal's structure or ground state is in some doubt; see the notes after the results.", "structure": {"cell": {"a": 7.206, "b": 6.623, "c": 7.297}, "sites": [["Bi", "4c", 0, 0.1078, 0.25], ["Mn", "4c", 0, 0.6433, 0.25], ["O", "8f", 0, 0.1823, 0.5758], ["O", "8g", 0.1885, 0.4975, 0.25]], "relaxed_in": "r²SCAN+U (U = 1.7 eV on Mn)", "starting_structure": "a calculated one from the Open Quantum Materials Database"}, "values": {"filled_shells": {"Bi 6s": {"electrons_per_atom": 1.8, "centre_eV": -8.83, "lower_mark_eV": -10.6, "upper_mark_eV": -2.2}, "Bi 6p": {"electrons_per_atom": 1.2, "centre_eV": -4.71, "lower_mark_eV": -6.3, "upper_mark_eV": -1.8}, "Mn 3d": {"electrons_per_atom": 4.8, "centre_eV": -4.66, "lower_mark_eV": -6.3, "upper_mark_eV": -1.3}, "O 2p": {"electrons_per_atom": 4.9, "centre_eV": -3.5, "lower_mark_eV": -5.9, "upper_mark_eV": -1.5}}, "shares_within_0.3_eV_of_the_valence_band_top_percent": {"O 2p": 65, "Mn 3d": 27, "Bi 6s": 4, "Bi 6p": 2, "the rest": 2}, "shares_within_0.3_eV_of_the_conduction_band_bottom_percent": {"Mn 3d": 50, "O 2p": 36, "Bi 6p": 6, "the rest": 7}, "shares_of_the_highest_filled_state_percent": {"O 2p": 61, "Mn 3d": 21, "Bi 6s": 12, "Bi 6p": 4, "the rest": 2}, "shares_of_the_lowest_empty_state_percent": {"Mn 3d": 57, "O 2p": 19, "Bi 6p": 13, "the rest": 11}}, "ground_state": {"method": "r²SCAN+U", "program": "our DFT code", "energy_above_hull_meV_per_atom": 186, "magnetic_order": "antiferromagnetic"}, "notes_on_the_results": {"notes": ["The remaining notes are on the crystal's structure and ground state.", "Another structure of this formula, one built by analogy with a form of BiVO₄, in space group I4_1/amd, lies 13 meV per atom below the crystal.", "The electrons with a U may settle in several states, and this is the lowest that a search found in this cell."]}, "run_times": {"this_property": ["Our DFT code, r²SCAN+U single point with density of states (12 atoms, 100 k-points, 1,152-point k-mesh for the density of states, spin-polarised): 39 s on 16 vCPUs (AMD EPYC)."]}}